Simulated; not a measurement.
{"formula": "MgCO3", "space_group": "R-3c", "property": "electronic permittivity and Born charges", "method": {"name": "HSE06 perturbation theory, with the ions held, on the structure from r²SCAN", "program": "dft", "known_error": "In our tests of HSE06 on 19 crystals without moments, the electronic permittivity was typically 2% from the measured one, and at worst 35% too low."}, "notes": ["The indices and the reflectance, at normal incidence, hold well below the gap and above the vibrations, and the polarisability is by Clausius and Mossotti's relation. A single permittivity is a mean over directions, and the single index and the reflectance follow from the mean electronic permittivity. The principal indices are listed lowest first, and the birefringence is their spread.", "Tensors have x along a and y in the plane of a and b, and a Born tensor is that of the atom at its site's listed position, with a row for each direction of the field.", "The structure's stability wasn't tested in HSE06.", "The remaining notes are on the crystal's structure and ground state.", "The gap in r²SCAN is typically 20 to 30% too narrow, by our tests."], "caution": "The crystal's structure or ground state is in some doubt; see the notes after the results.", "values": {"electronic_permittivity": 2.63, "refractive_index": 1.62, "principal_refractive_indices": [1.503, 1.677, 1.677], "birefringence": 0.174, "reflectance_below_the_gap": 0.056, "electronic_polarisability_Å3_per_formula_unit": 3.89, "electronic_permittivity_tensor": [[2.81, 0, 0], [0, 2.81, 0], [0, 0, 2.26]], "born_charges_e": [{"site": "Mg", "mean": 2.23, "tensor": [[2.3, 0.27, 0], [-0.27, 2.3, 0], [0, 0, 2.09]]}, {"site": "C", "mean": 2.27, "tensor": [[3.11, 0, 0], [0, 3.11, 0], [0, 0, 0.58]]}, {"site": "O", "mean": -1.5, "tensor": [[-2.42, 0, 0], [0, -1.2, -0.15], [0, -0.11, -0.89]]}]}, "measured": ["The measured refractive index is 1.51, for light polarised along c, on a powder (Swanson et al., NBS Circular 539, 1957).", "The measured refractive index is 1.7, for light polarised in the basal plane, on a powder (Swanson et al., NBS Circular 539, 1957).", "An index that is measured with visible or near-infrared light lies above its long-wavelength limit, and the more so the nearer the light is to the gap.", "Measured: refractive index 1.65 (magnesite, at 589 nm, mean of the principal indices).", "Measured: refractive index 1.634 (calcite type, geometric mean of ordinary (twice) and extraordinary indices).", "Measured: refractive index 1.65 (magnesite, orientation-averaged, visible, relative to air).", "Measured: size of the birefringence 0.2 (magnesite, at 589 nm).", "Measured: size of the birefringence 0.202 (magnesite, single crystal, at 589 nm)."], "structure": {"cell": {"a": 4.636, "c": 14.949}, "sites": [["Mg", "6b", 0, 0, 0], ["C", "6a", 0, 0, 0.25], ["O", "18e", 0.277, 0, 0.25]], "relaxed_in": "r²SCAN", "starting_structure": "a measured one from the Crystallography Open Database"}, "ground_state": {"method": "r²SCAN", "program": "dft", "energy_above_hull_meV_per_atom": 0, "magnetic_order": "none"}, "notes_on_the_results": {"notes": ["The remaining notes are on the crystal's structure and ground state.", "Learned potentials relaxed some other structures of this formula and put them higher, and DFT didn't calculate them, so one may still be lower."]}, "run_times": {"this_property": ["HSE06 single point (10 atoms, 25 k-points): 10 s on 16 vCPUs (AMD EPYC).", "HSE06 DFPT permittivity and Born charges with their ground state (10 atoms, 25 k-points, 72-point k-mesh for the field's response in a reduced basis, 3×3×3 k-mesh for the exact exchange in that response): 8.7 min on 16 vCPUs (AMD EPYC).", "Together these used 2.4 vCPU-hours."]}}